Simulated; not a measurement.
{"formula": "GaAlN2", "space_group": "Pmc2_1", "property": "a calculation that gave no result", "of": {"calculation": "a search for hops corrected by DFT", "settings": {"ion": "Al", "by": "vacancy", "directions": 1}}, "method": {"name": "a search for hops corrected by DFT, for the crystal as relaxed in r²SCAN", "program": "UPET 0.3.1, and the DFT code"}, "notes": ["The remaining notes are on the crystal's structure and ground state.", "The gap in r²SCAN is typically 20 to 30% too narrow, by our tests."], "structure": {"cell": {"a": 3.145, "b": 5.438, "c": 5.093}, "sites": [["Ga", "2a", 0, 0.1683, 0], ["Al", "2b", 0.5, 0.3342, 0.4995], ["N", "2a", 0, 0.1734, 0.385], ["N", "2b", 0.5, 0.3404, 0.8712]], "relaxed_in": "r²SCAN", "starting_structure": "an ordered model of a disordered alloy, made by putting other elements into a structure from the Materials Project or the Crystallography Open Database and relaxing it with the learned potential PET-OMat"}, "ground_state": {"method": "r²SCAN", "program": "dft", "energy_above_hull_meV_per_atom": 3, "magnetic_order": "none"}, "notes_on_the_results": {"notes": ["No barrier is given for Al by vacancies, since one candidate hop's saddle wasn't reached or wasn't sought, and the learned potential's rough energy halfway along it leaves open that this hop gives a lower path. The search ran in the learned potential PET-MAD, in a supercell of 64 atoms that repeats every 9.8 Å, with the crystal's lattice held. The vacancy is made by removing Al³⁺, against a uniform background charge. A real vacancy may take a lower charge than that. Energies are counted from the vacancy's lowest form, and the potential's values, with the same correction for the cell's size, are in brackets. Those come from structures that the potential relaxed and DFT didn't. The hop calculated in r²SCAN is one of 3.14 Å along a, with its saddle at 2.12 eV (2.24). The potential's own energies, on structures that it relaxed and DFT didn't, give 2.24 eV. Taken as they stand, DFT's give a path along a at 2.12 eV, which includes −0.18 eV for the cell's size, from structures that the potential relaxed and DFT didn't. That figure fails a check, so it may be far off, and doesn't count as a value. In the supercell the potential has 2.42 eV for the saddle that limits its own easiest path, and on the same structures, with no atom moved, a second potential, PET-OMat, has 2.24 eV."]}, "run_times": {"this_calculation": ["The learned potential PET-MAD, relaxations and nudged elastic bands for a vacancy's hops (63 atoms, at least 4 paths, minima and saddles relaxed again with 255 atoms): 20 min on 16 vCPUs (Intel Xeon).", "The learned potential PET-MAD, finite-difference Hessian to precondition DFT's steps, 2 runs (63 atoms): 74 to 75 s each on 4 vCPUs (AMD EPYC).", "r²SCAN single point, 9 runs (63 atoms, 1 k-point, charged cell): 9 to 22 s each on 4 vCPUs, summing to 2.3 min.", "Together these used 5.7 vCPU-hours."]}}